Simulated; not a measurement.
{"formula": "TlCu6O8I", "space_group": "Fm-3m", "property": "optical response and colour of a metal", "method": {"name": "r²SCAN", "program": "dft", "known_error": "In our tests on 21 metals, its reflectance near 633 nm missed the measured one by 4 percentage points in the median, but by 19 to 28 in copper, TiN and AuAl₂, and in an earlier test by 38 in VN."}, "notes": ["The spectrum is that of independent particles, without local fields or spin–orbit coupling. The free electrons' damping isn't calculated, but taken as 0.1 eV. The transitions between bands are smeared by 0.1 eV, and their lifetimes, which would smooth peaks and dips, are left out.", "A reflectance is a flat surface's at normal incidence, and the colour is that of its mirror reflection in daylight. They and ε are means over polarisations. The film is free-standing and has that mean ε, and the sunlight is AM1.5G. The sphere is far smaller than the wavelength, and a value for a range is a mean over photon energy. The dip is the lowest clear local minimum from 390 to 750 nm, and its place is only rough.", "r²SCAN puts the filled d bands of Cu too high, so any transitions from them begin too low, in a true metal by some tenths of an eV. These are the figures of the magnetic order that is given, and can change much with that order. The plasma energy and colour can be far off if the moments are false.", "The lowest plasmon is taken as the first energy at which ε₁ rises through zero with an ε₂ under 2, or under 5 if that zero is sharp.", "The remaining notes are on the crystal's structure and ground state.", "Without a U, r²SCAN can turn an insulating oxide or halide with moments into a metal.", "r²SCAN can give a metal moments that are too large, or that the real one lacks, and can choose the wrong order."], "caution": "The crystal's structure or ground state is in some doubt; see the notes after the results.", "values": {"unscreened_plasma_energy_of_free_electrons_eV": 1.65, "lowest_plasmon_eV": null, "interband_onset_eV": null, "reflectance_percent": {"450 nm": 26, "550 nm": 34, "633 nm": 31, "650 nm": 31}, "permittivity_at_633_nm": {"ε1": 6.0, "ε2": 7.7}, "dip_in_reflectance": {"wavelength_nm": 460, "reflectance_percent": 25}, "interband_ε2": {"0.5 eV": 17, "0.75 eV": 5.5, "1 eV": 4.9, "1.25 eV": 4.9, "1.5 eV": 7.6, "2 eV": 7.7, "3 eV": 6.0, "5 eV": 5.0}, "colour_CIELAB": {"L*": 64, "a*": -4, "b*": 8, "C*": 8}, "sunlight_absorbed_by_an_opaque_piece_percent": 70, "daylight_through_a_10_nm_film_percent": 47, "absorption_of_a_small_sphere_in_water_um2_per_um3": {"400 to 700 nm": 20, "700 to 1350 nm": 6.1}, "mean_interband_ε2_from_800_to_2500_nm": 6.9}, "structure": {"cell": {"a": 9.234}, "sites": [["Tl", "4a", 0, 0, 0], ["Cu", "24d", 0, 0.25, 0.25], ["I", "4b", 0.5, 0.5, 0.5], ["O", "32f", 0.145, 0.145, 0.145]], "relaxed_in": "r²SCAN", "starting_structure": "a calculated one, made by putting other elements into a structure from the Materials Project or the Crystallography Open Database and relaxing it with the learned potential PET-OMat"}, "ground_state": {"method": "r²SCAN", "program": "dft", "energy_above_hull_meV_per_atom": 0, "magnetic_order": "ferromagnetic", "kind_of_order_is_decided_in_this_method": false}, "notes_on_the_results": {"notes": ["The mean ε₁ first rises through zero at 0.35 eV, but with an ε₂ of 13 that is too damped to count as a plasmon. The mean ε has no plasmon up to 24 eV.", "Up to 8 eV, the mean ε₂ of the transitions between bands has local peaks of 17 at 0.5 eV, 8.8 at 2.2 eV, 5.7 at 5.1 eV and 6.1 at 6.8 eV. It is already over 1 at 0.3 eV, the lowest energy that is looked at, so no onset is given.", "Between 0.5 and 5 eV, a small sphere of it in water absorbs with its most prominent peak at 3.12 eV, where its cross-section for each volume is 40 μm² per μm³ and ε is 0.60 + 4.4i. The sphere's plasmon needs ε₁ near −3.5 and a small ε₂.", "The remaining notes are on the crystal's structure and ground state.", "The magnetic order is undecided, since the lowest states are too close to rank with confidence."]}, "run_times": {"this_property": ["r²SCAN single point with independent-particle optics (16 atoms, 8×8×8 k-mesh, 162 bands, k·p interpolation between the k-points, spin-polarised): 22 s on 16 vCPUs (AMD EPYC)."]}}